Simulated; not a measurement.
{"formula": "Cs3Ga2F9", "space_group": "P6_3/mmc", "property": "spin–orbit splittings at the band edges", "method": {"name": "r²SCAN with spin–orbit coupling", "program": "dft", "known_error": "In our tests on 11 semiconductors with no atom heavier than tellurium, r²SCAN's split-off energies were typically 5% under the measured ones (in Carrier and Wei, arXiv:cond-mat/0403409), while its gaps are usually too narrow, and its spin splittings have had only one test against measurement (Sakano et al., arXiv:1205.3005)."}, "notes": ["The bands, and so the gap, were made self-consistent with spin–orbit coupling, with no atom moved.", "The crystal has an inversion, which with time reversal keeps every level twofold, so no band's spins are split.", "The remaining notes are on the crystal's structure and ground state.", "The gap of a halide in r²SCAN is typically 25 to 35% too narrow, by our tests."], "structure": {"cell": {"a": 6.309, "c": 14.702}, "sites": [["Cs", "2c", "1/3", "2/3", 0.25], ["Cs", "4f", "1/3", "2/3", 0.5665], ["Ga", "4e", 0, 0, 0.1533], ["F", "6h", 0.8695, 0.739, 0.25], ["F", "12k", 0.1481, 0.2962, 0.0955]], "relaxed_in": "r²SCAN", "starting_structure": "a calculated one from the Materials Cloud three-dimensional crystals database, as copied in the data set Massive Atomic Diversity"}, "values": {"r²SCAN_gap_without_the_coupling_eV": 7.03, "r²SCAN_gap_with_the_coupling_eV": 7.01, "valence_top_at": "H", "conduction_bottom_at": "Γ", "valence_spin_splitting_meV": 0, "valence_spin_splitting_coefficient_α_eV_Å": 0, "conduction_spin_splitting_meV": 0, "conduction_spin_splitting_coefficient_α_eV_Å": 0}, "ground_state": {"method": "r²SCAN", "program": "dft", "energy_above_hull_meV_per_atom": 0, "magnetic_order": "none"}, "notes_on_the_results": {"notes": ["Without the coupling, neither edge is a threefold level that lies clear of the other bands, so no split-off energy is given."]}, "run_times": {"this_property": ["r²SCAN+SOC single point with band energies (28 atoms, 32 k-points, with a search for the band edges over many further k-points): 21 s on 16 vCPUs (AMD EPYC)."]}}